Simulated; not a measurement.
{"formula": "C8H6O2N2S4", "space_group": "P-1", "property": "lattice thermal conductivity", "of": {"temperature_K": 300}, "method": {"name": "the phonons' Boltzmann equation with three-phonon, four-phonon and isotope scattering, and wave-like tunnelling between branches, on forces from r²SCAN+rVV10", "program": "The DFT code, phono3py 4.13 and FourPhonon 1.3, with our own scripts for the force constants", "known_error": "In our tests near 300 K, some in PBEsol, crystals that were too anharmonic for this method or had imaginary modes came out at 0.3 to 4 times the measured value."}, "notes": ["An element's sites are numbered in the order in which the structure lists them.", "Wavevectors q are in the reciprocal axes of the conventional cell."], "caution": "Some of these results are doubtful; see the notes after them.", "structure": {"cell": {"a": 4.685, "b": 5.493, "c": 10.492, "alpha": 82.37, "beta": 82.49, "gamma": 86.12}, "sites": [["C", "2i", 0.0401, 0.2569, 0.3576], ["C", "2i", 0.0844, 0.0271, 0.443], ["C", "2i", 0.2507, 0.4734, 0.1473], ["C", "2i", 0.4417, 0.0717, 0.2451], ["H", "2i", 0.0678, 0.5984, 0.1724], ["H", "2i", 0.2319, 0.4042, 0.0562], ["H", "2i", 0.4513, 0.5674, 0.1384], ["O", "2i", 0.1526, 0.5873, 0.6226], ["N", "2i", 0.2494, 0.269, 0.2505], ["S", "2i", 0.2944, 0.9628, 0.8715], ["S", "2i", 0.372, 0.8482, 0.3798]], "relaxed_in": "r²SCAN+rVV10", "starting_structure": "a measured one from the Crystallography Open Database"}, "values": {"conductivity_W_per_m_K": null}, "ground_state": {"method": "r²SCAN+rVV10", "program": "dft", "energy_above_hull_meV_per_atom": 214, "magnetic_order": "none"}, "notes_on_the_results": {"notes": ["The conductivity isn't settled, since the calculation gives its phonons a mean width of 18.5% of their frequencies, counting none as over 100%, which is too wide for the method, whose limit is 8%. That width may be the method's error, since the crystal has stiff bonds, with phonons up to 3144 cm⁻¹, and where such bonds swing, as in a molecular ion, this method can overstate four-phonon scattering. Without four-phonon scattering, whose calculated rates are unsure once they are so high, the mean width would be 2.4%. The fitted force constants give no imaginary phonon.", "Much of the heat would pass by tunnelling between modes, which this method overestimates in a crystal of weakly bound layers, chains or molecules. The solution itself came to 1.92 W/(m K), as a mean over directions. That and the figures below may be far off, and count as no values. In our tests, crystals that were too anharmonic mostly came out at 0.4 to 0.9 times their measured conductivities, but CuI at 4 times. The force constants were fitted to the forces in 142 randomly displaced supercells, with Born charges found by perturbation theory with r²SCAN.", "By direction, the solution came to 2.20 W/(m K) along a, 1.80 along b and 1.76 along c, and its principal values are 1.43, 1.89 and 2.45. The lowest lies 39° from the normal to a and b. The lowest isn't settled, since much of it is tunnelling between modes, which this method overestimates across weakly bound layers or chains. The middle principal value, 1.89, may be too high, since 76% of it is tunnelling between modes, which this method overestimates across weakly bound chains or molecules.", "The heat capacity is 1.61 MJ/(m³ K). In displacements as large as classical thermal motion's, the cubic forces are 13% of the harmonic ones. The strongest bonds set that figure, which says little of a loosely held atom. Over all the modes, most of which carry little heat, the phonons' widths are on average 18.5% of their frequencies, and would be 2.4% without four-phonon scattering. Four-phonon collisions make 29% of the scattering of those that carry the heat.", "Half of the heat is carried by phonons below 35 cm⁻¹, and nine tenths below 68, in a spectrum that reaches 3144 and whose widest gap runs from 1715 to 3036. Half is carried by free paths of over 7.2 nm, in modes that hold 1.2% of the heat capacity. Half is carried by phonons that are faster than 2.4 km/s, and half by those that live longer than 2.9 ps. These medians follow whichever modes still carry the heat, so more scattering can raise them.", "By frequency, in steps of 10 cm⁻¹ from zero, the shares of the heat are 2, 16, 19, 21, 14, 13, 6, 3, 1 and 1%, with 4% above 100. By branch, counted from the lowest at each wavevector, the first 6 carry 32, 28, 22, 8, 5 and 1%, and the other 60 together 4%.", "These are the 8 modes with the largest shares of the heat on this mesh of 315 wavevectors, each with its number of equivalent wavevectors, its frequency, speed and lifetime, and their joint share: branch 1 at q = (1/9, 0, 1/5), ×2, 14 cm⁻¹, 3.9 km/s, 8.1 ps, 3.0%; branch 3 at q = (0, 1/7, 0), ×2, 32 cm⁻¹, 3.9 km/s, 5.9 ps, 2.8%; branch 3 at q = (1/9, 0, 0), ×2, 29 cm⁻¹, 3.8 km/s, 6.5 ps, 2.7%; branch 2 at q = (0, 1/7, 0), ×2, 23 cm⁻¹, 3.5 km/s, 6.3 ps, 2.5%; branch 1 at q = (1/9, 0, 0), ×2, 19 cm⁻¹, 3.0 km/s, 8.9 ps, 2.2%; branch 3 at q = (0, 0, 1/5), ×2, 30 cm⁻¹, 4.3 km/s, 5.5 ps, 2.2%; branch 1 at q = (1/9, 1/7, 1/5), ×2, 12 cm⁻¹, 3.5 km/s, 6.5 ps, 2.0%; branch 1 at q = (0, 0, 1/5), ×2, 10 cm⁻¹, 2.2 km/s, 16 ps, 1.7%. The modes nearest Γ also stand for the longer waves that the mesh misses, so their shares, and those of the lowest frequencies, depend on the mesh. The four-phonon rates are sampled at random, so the lifetime and share of a mode that is scattered mostly that way can be far off.", "It would be 24% higher without four-phonon scattering, the same with one isotope of each element, and 1% lower by relaxation times, which treat every collision as resisting the flow. Tunnelling between modes gives 65% of it, or 1.3 W/(m K), which is left out of the shares of the heat above. Our own correction for the longest sound waves, which phono3py's mesh samples poorly, gives 5% of the conductivity. In grains of 100 nm, whose walls scatter every phonon, it is 1.85 W/(m K), or 96% as much. That includes 1.3 W/(m K) of tunnelling, which was calculated again with the walls' scattering added to the modes' widths. Of the heat in those grains, tunnelling aside, half is carried below 37 cm⁻¹ and nine tenths below 69, and the lowest three branches carry 80%. Tunnelling isn't calculated again for the mean values without four-phonon scattering and with one isotope of each element, but is held at 1.3 W/(m K).", "By the fitted force constants, the lowest optical mode at Γ is 52 cm⁻¹, with 56% of its kinetic energy on S (44% on S1 and 12% on S2) and 25% on C (12% on C3); and the lowest mode of the waves that double the cell, at q = (0, 0, 1/2), is 24 cm⁻¹, with 52% of its kinetic energy on S (45% on S1) and 27% on C (15% on C3). Under 40 cm⁻¹ the fit can be off by tens of cm⁻¹, and can hide a weak instability. A mode can be low because its atoms are heavy, so these shares needn't show which atom is held most loosely.", "At 300 K its phonons are strongly damped. Heat then also shifts their frequencies, which is left out, and can change the value by a third or more. The widths and the four-phonon share may be too high, and the conductivity too low, since the crystal has stiff bonds, with phonons up to 3144 cm⁻¹, and where such bonds swing, as in a molecular ion, this method can overstate four-phonon scattering. Hydrogen's zero-point motion is large, and its effect on the force constants is left out. In our test, r²SCAN gave LiH 1.5 times its measured conductivity, and NaH 3 times a pressed pellet's.", "In its harmonic spectrum, by frozen waves, a mode at Γ or on the zone's boundary is too soft, beside the calculation's noise, to be sure of its frequency or that it's real.", "The remaining notes are on the crystal's structure and ground state.", "Its volume ends 6% smaller than in the measured structure from which it began. The calculation leaves out thermal and zero-point expansion.", "In our tests on crystals of molecules, so narrow a gap in r²SCAN+rVV10 was typically 25 to 40% narrower than HSE06's, which may itself be too narrow."]}, "run_times": {"this_property": ["Drawing of randomly displaced supercells: 5 s on 4 vCPUs (Intel Xeon).", "r²SCAN+rVV10 single point, 146 runs: from 6 s (66 atoms, 12 k-points) to 27 s (110 atoms, 12 k-points) on 16 vCPUs, summing to 27 min.", "r²SCAN DFPT permittivity and Born charges with their ground state (22 atoms, 96 k-points, further k-points of its own for the field's response): 58 s on 16 vCPUs (Intel Xeon).", "phono3py and FourPhonon, phonon Boltzmann transport with three-phonon scattering and randomly sampled four-phonon processes, after a fit of force constants to given forces (22 atoms, 315 three-phonon q-points): 19 min on 16 vCPUs (Intel Xeon).", "Together these used 13 vCPU-hours."]}}